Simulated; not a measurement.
{"formula": "Rb2Pd2NpSe4", "space_group": "C2/m", "property": "Mössbauer parameters", "of": {"nucleus": "237Np"}, "method": {"name": "r²SCAN+rVV10", "program": "dft", "known_error": "In our tests its isomer shifts missed 6 measured ones by 6 mm/s on average, of a range of 92."}, "notes": ["The parameters are for atoms at rest. They are calculated with harder PAW data than usual. Velocities are for the γ ray of 59.54 keV. The coupling is eQVzz, for the ground level's tabulated quadrupole moment Q of +3886 mb (Stone, IAEA, INDC(NDS)-0833, 2021).", "The isomer shift is against NpAl₂, from the density at the nucleus by a straight line that is fitted to the measured shifts of 6 sites. So few sites, of which only one is in a metal, make the known error itself unsure. The one of Np(VI) was missed by 16 mm/s when it was left out of the fit. We haven't compared this nucleus's calculated couplings with measured ones.", "Spin–orbit coupling is left out, which can move the gradients at and beside Np. In our tests it moved some heavy elements' by next to nothing, and Bi's in Bi₂Se₃ by over half.", "The gradients are those of the magnetic state, whose order, uneven filling of the orbitals or slight distortion can give a site a gradient or an asymmetry that the structure's symmetry forbids.", "The remaining notes are on the crystal's structure and ground state.", "A partly filled 5f shell has several states in r²SCAN, and a calculation can end in one that is up to 0.1 eV per atom above the lowest, with another gap and another ranking of the magnetic orders. In our tests, r²SCAN's volumes for metals with moments on uranium, plutonium or americium ran from 6% too small to 15% too large.", "The ground state's moments on neptunium are the spins alone, without the orbital moments that spin–orbit coupling brings. The real moments on neptunium, and their order, may be quite different, and in many such metals they vanish.", "DFT can miss strong correlation in the 5f bands of neptunium, so the real states at the Fermi level may be quite different.", "r²SCAN+rVV10 can give a metal moments that are too large, or that the real one lacks, and can choose the wrong order."], "caution": "The crystal's structure or ground state is in some doubt; see the notes after the results.", "values": {"sites": {"Np": {"isomer_shift_mm_per_s": 6, "quadrupole_coupling_mm_per_s": null}}}, "structure": {"cell": {"a": 15.18, "b": 4.188, "c": 7.992, "beta": 108.89}, "sites": [["Rb", "4i", 0.1327, 0, 0.5693], ["Pd", "4i", 0.3107, 0, -0.0052], ["Np", "2a", 0, 0, 0], ["Se", "4i", 0.1955, 0, 0.175], ["Se", "4i", 0.4856, 0, 0.233]], "relaxed_in": "r²SCAN+rVV10", "starting_structure": "a calculated one from the Alexandria database"}, "ground_state": {"method": "r²SCAN+rVV10", "program": "dft", "energy_above_hull_meV_per_atom": 70, "magnetic_order": "antiferromagnetic", "kind_of_order_is_decided_in_this_method": false}, "notes_on_the_results": {"notes": ["At Np the calculation gives a quadrupole coupling eQVzz of −16.20 mm/s, from Vzz = −8.28 along b and η = 0.85, with Vzz in 10²¹ V/m².", "No quadrupole coupling is given as a value, since the f shell may be partly filled, and this calculation can't be relied on for which of its orbitals are filled.", "No hyperfine field is given, since at Np it usually comes mostly from the 5f electrons' orbital moment, which needs spin–orbit coupling.", "The remaining notes are on the crystal's structure and ground state.", "The magnetic order is undecided, since the lowest states are too close to rank with confidence."]}, "run_times": {"this_property": ["r²SCAN+rVV10 single point with electric field gradients (18 atoms, 432 k-points, spin-polarised, 800 eV cutoff): 11 min on 32 vCPUs (Intel Xeon).", "r²SCAN+rVV10 single point with electric field gradients (18 atoms, 216 k-points, spin-polarised, 800 eV cutoff): 11 min on 16 vCPUs (Intel Xeon).", "Together these used 8.8 vCPU-hours."]}}